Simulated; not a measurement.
{"property": "hyperfine couplings of a paramagnetic defect, as ESR and ENDOR would see them", "host": "bixbyite Y₂O₃", "formula": "Y2O3", "defect": "Ge on a site of Y next to Zr on a site of Y", "symbol": "Ge_Y–Zr_Y", "charge": 1, "spin_S": "1/2", "lies_on": "site 1 of Y's 2 kinds (6 O at a mean 2.28 Å in the crystal) and site 2 of Y's 2 kinds (6 O at a mean 2.28 Å in the crystal)", "method": "Every coupling is calculated by DFT, and not measured, in the plane-wave PAW program VASP 6.6.1 (a patched build), with the tensors as in Szász, Hornos, Marsman and Gali (Phys. Rev. B 88, 075202). Each is under its method's name: the screened hybrid HSE06; DD-PBE0, an unscreened hybrid with a share of 1/ε∞ = 0.267 of exact exchange (with ε∞ from r²SCAN in our DFT code); the meta-GGA r²SCAN; or the GGA PBEsol. With less exact exchange a trapped carrier tends to spread further. The cell has 160 sites, on r²SCAN's lattice from our DFT code, with the Γ point alone, a cutoff of 400 eV and the PAW files Ge_d_GW, O, Y_sv and Zr_sv_GW. The starting structure and the spin came from an earlier search over sites, shapes and spins, in r²SCAN and HSE06 in our DFT code. HSE06 relaxed it at that spin, aiming at forces under 0.05 eV/Å. Each method was then made self-consistent at that one structure and spin, from HSE06's orbitals. The contact term includes VASP's perturbative term for the core's polarisation at O, which VASP finds with a GGA's potential in every method. It leaves out the frozen core's polarisation at Ge, Y and Zr. The calculation is scalar-relativistic, with no spin–orbit coupling, and so has no g shift and no orbital term. It has no vibrations either. Nuclear spins, moments and abundances are from EasySpin's table, after Stone (IAEA INDC(NDS)-0658 and 0650).", "lab_check": "For nuclei other than transition-metal guests' own, the method passed its check against 73 measured couplings of 45 centres: HSE06's median error in a coupling's size was 7%, with 65 within 30%. DD-PBE0's was 7%, r²SCAN's 10% and PBEsol's 19%. HSE06's median error in 16 measured quadrupole couplings' sizes was 8%, and 58 of 71 centres had the point group of their source's model. Signs weren't checked, and many of the measured values were read from abstracts or from others' tables. Another 8 measured centres have no finished calculation.", "known_error": "In tests in HSE06 on a few centres, the largest coupling of the atom with the most spin changed by up to 7% in a cell twice as large (5 centres, in SiC, AlN, Si₃N₄ and HfO₂), by up to 3% with a higher cutoff and finer grids (9 centres), and by under 1% when relaxed further (10). In the first two of those tests, weaker couplings changed by up to 11% and 6%. All of those were at the Γ point. For five more centres in smaller cells of InGaZnO₄, In₂O₃ and ZnO, three of them at a mean-value point, the higher cutoff and finer grids changed none by over 4%. In narrower gaps the spin reaches further, and the errors are larger: for Se⁺ in Si, in PBEsol, 512 sites on a mesh changed the nearest Si's coupling by about 20%, and a weaker one by over a factor of two. Each PAW file was tested on a few small radicals or free ions, against all-electron X2C in PySCF in the same functional, with the coupling's operator by our own code. Each isotope below has VASP's error in a for the worst test with s-like spin, and for the worst with pure p or d spin, whose a comes from polarisation alone, where there was such a test. Those errors are percentages of the all-electron HSE06 value, and a positive one lies on the side away from zero. With p or d spin, much of r²SCAN's and PBEsol's difference from HSE06 in a is this error in the core's treatment, so b and the atoms' spins compare the functionals more fairly. The field gradients weren't tested in that way. Quadrupole couplings of B, Zn, Ga, Ge and In may be somewhat off. Searching 61 defects again, with three times the random moves, found a lower state at 7 of their 183 stable charges (4%).", "definitions": "Couplings are for H = S·A·I, with the state's whole spin S, and include the sign of the isotope's magnetic moment. The isotropic part a is the contact term. The axial part b is half of the dipolar principal value of largest size, so an axial tensor has a + 2b along its axis and a − b across it. At g = 2, 28.0 MHz splits a line by 1 mT. Vzz is the electric field gradient's principal value of largest size, and η is |Vxx − Vyy|/|Vzz|. In the methods other than HSE06, b and Vzz are from the principal values whose axes lie nearest to HSE06's. An atom's spin is the net spin, in electrons, of all the space that is nearer to it than to any other atom, so a vacancy's is shared among its neighbours. The parts by angular momentum are those within its PAW sphere, which misses much of a diffuse orbital and can take in some of a neighbour's. Places are in Å from the defect's middle. They and the axes are in the Cartesian frame of the primitive cell below. A small v is a vacancy.", "notes": ["In the search this charge was never the lowest, at any Fermi level in the gap, so it would be seen only out of equilibrium, as after light or irradiation.", "A small a of Zr is rough, and wasn't used in finding the point group. The couplings were calculated with VASP's fine grid doubled. "], "structure_in_HSE06": {"in_words": "One Ge lies 0.36 Å from a 6-fold site of Y, with 3 O at 1.84 to 1.90 Å. One Zr lies on a 6-fold site of Y, with 6 O at 2.00 to 2.21 Å. Those two atoms are 3.87 Å apart.", "atoms_as_element_x_y_z_spin": ["Ge 1.29 -0.04 -1.44 0.48", "Zr -1.29 0.04 1.44 0.00", "O 2.56 0.91 -2.37 0.08", "O 0.48 -1.23 -2.61 0.08", "O 2.47 -0.97 -0.28 0.12", "O -0.06 1.49 0.81 0.05", "O -0.50 -1.45 0.25 0.03", "O -2.64 0.94 0.04 0.00", "O 0.03 -0.91 2.88 0.00", "O -2.30 1.45 2.81 0.00", "O -2.74 -1.30 2.44 0.00", "O -0.23 1.57 -2.50 0.10"]}, "spin_on_all_atoms_by_element": {"HSE06": {"Ge": 0.48, "O": 0.49, "Y": 0.03, "Zr": 0.01}, "DD-PBE0": {"Ge": 0.48, "O": 0.49, "Y": 0.02, "Zr": 0.01}, "r²SCAN": {"Ge": 0.47, "O": 0.5, "Y": 0.03, "Zr": 0.01}, "PBEsol": {"Ge": 0.43, "O": 0.52, "Y": 0.04, "Zr": 0.01}}, "isotopes": {"⁷³Ge": {"I": "9/2", "γ/2π_MHz/T": -1.49, "Q_barn": -0.19, "natural_abundance_percent": 7.73, "tests_on_radicals": {"with s-like spin": {"all_electron_a_in_HSE06_MHz": -209, "VASP's_error_percent": {"HSE06": -3, "r²SCAN": -4, "PBEsol": 0}}, "with pure p spin": {"all_electron_a_in_HSE06_MHz": -60.2, "VASP's_error_percent": {"HSE06": -12, "r²SCAN": -18, "PBEsol": 1}}, "VASP's_error_in_b_in_HSE06_percent": -1}}, "⁹¹Zr": {"I": "5/2", "γ/2π_MHz/T": -3.975, "Q_barn": -0.176, "natural_abundance_percent": 11.22, "tests_on_radicals": {"with pure d spin": {"all_electron_a_in_HSE06_MHz": 241, "VASP's_error_percent": {"HSE06": 16, "r²SCAN": 58}}, "with s-like spin": {"all_electron_a_in_HSE06_MHz": -255, "VASP's_error_percent": {"HSE06": -12, "r²SCAN": -9, "PBEsol": -10}}, "VASP's_error_in_b_in_HSE06_percent": 0}}, "¹⁷O": {"I": "5/2", "γ/2π_MHz/T": -5.774, "Q_barn": -0.0256, "natural_abundance_percent": 0.038, "tests_on_radicals": {"with s-like spin": {"all_electron_a_in_HSE06_MHz": -275, "VASP's_error_percent": {"HSE06": 3, "r²SCAN": 15, "PBEsol": 6}}, "with pure p spin": {"all_electron_a_in_HSE06_MHz": -58.8, "VASP's_error_percent": {"HSE06": 5, "r²SCAN": 69, "PBEsol": 19}}, "VASP's_error_in_b_in_HSE06_percent": 2}}, "⁸⁹Y": {"I": "1/2", "γ/2π_MHz/T": -2.095, "natural_abundance_percent": 100.0, "tests_on_radicals": {"with pure d spin": "none", "with s-like spin": {"all_electron_a_in_HSE06_MHz": -782, "VASP's_error_percent": {"HSE06": 3, "r²SCAN": 4, "PBEsol": 3}}, "VASP's_error_in_b_in_HSE06_percent": 8}}}, "about_the_shells": "No symmetry was imposed on the runs. The approximate point group has those of the crystal's operations that keep the nearby atoms within 0.07 Å (0.2 Å in a flexible network, if its bonds match), and the main spins and their couplings within 15%, in HSE06 or on a mesh if one was run. Spins and tensors are averaged over it, since the supercell and its k-point often have less symmetry than the defect. Where they split like nuclei by more than that, the group found is too low. A shell is the nuclei of one element that lie about as far from the defect's middle and whose principal values match within about 5% of the largest, by symmetry or by chance. Its values are their mean, and its place, neighbours and axis are those of one of them. Only the defect's own atoms, those with the most spin and the most strongly coupled are given, and none that lies nearly as close to the defect's image in the next cell. The values are for one frozen structure, whose spin can be gathered on fewer atoms than ESR finds. A real centre that hops or tunnels between like distortions shows their average, and one on another of the host's sites may differ.", "approximate_point_group": "C1", "shells": [{"nucleus": "⁷³Ge", "count": 1, "role": "the defect's own and the one with the most spin in HSE06", "place_Å": "1.29 -0.04 -1.44", "neighbours": "3 O at 1.84 to 1.90 Å", "spin_on_each_atom": {"HSE06": 0.481, "DD-PBE0": 0.482, "r²SCAN": 0.469, "PBEsol": 0.427}, "spin_in_its_sphere_in_HSE06": {"s": 0.238, "p": 0.132, "d": 0.004}, "isotropic_a_MHz": {"HSE06": -852, "DD-PBE0": -859, "r²SCAN": -825, "PBEsol": -781}, "axial_b_MHz": {"HSE06": -16.1, "DD-PBE0": -16.3, "r²SCAN": -15.7, "PBEsol": -13.0}, "principal_values_in_HSE06_MHz": [-884, -836, -835], "axis_of_b_in_HSE06": "-0.61 0.50 0.62", "quadrupole_coupling_eQVzz/h_MHz": {"HSE06": -18.3, "DD-PBE0": -18.5, "r²SCAN": -17.8, "PBEsol": -15.1}, "η_in_HSE06": 0.28}, {"nucleus": "⁹¹Zr", "count": 1, "role": "the defect's own", "place_Å": "-1.29 0.04 1.44", "from_the_nearest_atom_with_the_most_spin_Å": 3.87, "neighbours": "6 O at 2.00 to 2.21 Å", "spin_on_each_atom": {"HSE06": 0.005, "DD-PBE0": 0.005, "r²SCAN": 0.006, "PBEsol": 0.007}, "spin_in_its_sphere_in_HSE06": {"d": 0.004}, "isotropic_a_MHz": {"HSE06": 1.46, "DD-PBE0": 1.35, "r²SCAN": 1.46, "PBEsol": 1.06}, "axial_b_MHz": {"HSE06": 0.22, "DD-PBE0": 0.21, "r²SCAN": 0.23, "PBEsol": 0.34}, "principal_values_in_HSE06_MHz": [1.9, 1.37, 1.11], "axis_of_b_in_HSE06": "0.67 -0.33 0.66", "quadrupole_coupling_eQVzz/h_MHz": {"HSE06": -43.3, "DD-PBE0": -43.3, "r²SCAN": -42.7, "PBEsol": -42.4}, "η_in_HSE06": 0.55}, {"nucleus": "¹⁷O", "count": 1, "place_Å": "2.47 -0.97 -0.28", "from_the_nearest_atom_with_the_most_spin_Å": 1.9, "neighbours": "1 Ge at 1.90 Å and 3 Y at 2.37 to 2.52 Å", "spin_on_each_atom": {"HSE06": 0.123, "DD-PBE0": 0.124, "r²SCAN": 0.123, "PBEsol": 0.123}, "spin_in_its_sphere_in_HSE06": {"s": 0.01, "p": 0.097}, "isotropic_a_MHz": {"HSE06": -83.8, "DD-PBE0": -84.6, "r²SCAN": -86.9, "PBEsol": -78.9}, "core's_part_of_a_in_HSE06_MHz": 15.3, "axial_b_MHz": {"HSE06": -19.7, "DD-PBE0": -19.9, "r²SCAN": -19.8, "PBEsol": -18.4}, "principal_values_in_HSE06_MHz": [-123, -64.2, -64.0], "axis_of_b_in_HSE06": "0.73 -0.62 0.27", "quadrupole_coupling_eQVzz/h_MHz": {"HSE06": -4.76, "DD-PBE0": -4.76, "r²SCAN": -4.59, "PBEsol": -4.48}, "η_in_HSE06": 0.32}, {"nucleus": "¹⁷O", "count": 1, "place_Å": "-0.23 1.57 -2.50", "from_the_nearest_atom_with_the_most_spin_Å": 2.46, "neighbours": "3 Y at 2.23 to 2.26 Å and 1 Ge at 2.46 Å", "spin_on_each_atom": {"HSE06": 0.096, "DD-PBE0": 0.096, "r²SCAN": 0.099, "PBEsol": 0.101}, "spin_in_its_sphere_in_HSE06": {"s": 0.006, "p": 0.072}, "isotropic_a_MHz": {"HSE06": -51.0, "DD-PBE0": -51.6, "r²SCAN": -55.1, "PBEsol": -42.9}, "core's_part_of_a_in_HSE06_MHz": 11.5, "axial_b_MHz": {"HSE06": -14.2, "DD-PBE0": -14.3, "r²SCAN": -14.7, "PBEsol": -13.8}, "principal_values_in_HSE06_MHz": [-79.5, -36.8, -36.7], "axis_of_b_in_HSE06": "0.48 -0.55 0.68", "quadrupole_coupling_eQVzz/h_MHz": {"HSE06": -1.46, "DD-PBE0": -1.46, "r²SCAN": -1.58, "PBEsol": -1.64}, "η_in_HSE06": 0.54}, {"nucleus": "¹⁷O", "count": 1, "place_Å": "2.56 0.91 -2.37", "from_the_nearest_atom_with_the_most_spin_Å": 1.84, "neighbours": "1 Ge at 1.84 Å and 3 Y at 2.33 to 2.44 Å", "spin_on_each_atom": {"HSE06": 0.081, "DD-PBE0": 0.082, "r²SCAN": 0.082, "PBEsol": 0.085}, "spin_in_its_sphere_in_HSE06": {"s": 0.006, "p": 0.065}, "isotropic_a_MHz": {"HSE06": -49.8, "DD-PBE0": -50.3, "r²SCAN": -50.7, "PBEsol": -47.8}, "core's_part_of_a_in_HSE06_MHz": 10.4, "axial_b_MHz": {"HSE06": -13.7, "DD-PBE0": -13.8, "r²SCAN": -13.8, "PBEsol": -13.1}, "principal_values_in_HSE06_MHz": [-77.1, -36.2, -36.0], "axis_of_b_in_HSE06": "-0.70 -0.15 0.70", "quadrupole_coupling_eQVzz/h_MHz": {"HSE06": -4.54, "DD-PBE0": -4.54, "r²SCAN": -4.37, "PBEsol": -4.25}, "η_in_HSE06": 0.35}, {"nucleus": "¹⁷O", "count": 1, "place_Å": "0.48 -1.23 -2.61", "from_the_nearest_atom_with_the_most_spin_Å": 1.85, "neighbours": "1 Ge at 1.85 Å and 3 Y at 2.34 to 2.52 Å", "spin_on_each_atom": {"HSE06": 0.081, "DD-PBE0": 0.081, "r²SCAN": 0.08, "PBEsol": 0.084}, "spin_in_its_sphere_in_HSE06": {"s": 0.006, "p": 0.063}, "isotropic_a_MHz": {"HSE06": -49.5, "DD-PBE0": -49.9, "r²SCAN": -50.6, "PBEsol": -49.2}, "core's_part_of_a_in_HSE06_MHz": 9.99, "axial_b_MHz": {"HSE06": -13.2, "DD-PBE0": -13.3, "r²SCAN": -13.0, "PBEsol": -12.4}, "principal_values_in_HSE06_MHz": [-75.8, -36.4, -36.3], "axis_of_b_in_HSE06": "0.12 0.65 0.75", "quadrupole_coupling_eQVzz/h_MHz": {"HSE06": -5.37, "DD-PBE0": -5.38, "r²SCAN": -5.25, "PBEsol": -5.0}, "η_in_HSE06": 0.09}, {"nucleus": "¹⁷O", "count": 1, "place_Å": "-0.06 1.49 0.81", "from_the_nearest_atom_with_the_most_spin_Å": 3.04, "neighbours": "1 Zr at 2.00 Å and 2 Y at 2.21 to 2.30 Å", "spin_on_each_atom": {"HSE06": 0.053, "DD-PBE0": 0.054, "r²SCAN": 0.053, "PBEsol": 0.053}, "spin_in_its_sphere_in_HSE06": {"s": 0.004, "p": 0.028}, "isotropic_a_MHz": {"HSE06": -29.8, "DD-PBE0": -30.1, "r²SCAN": -32.6, "PBEsol": -25.7}, "core's_part_of_a_in_HSE06_MHz": 4.34, "axial_b_MHz": {"HSE06": -5.83, "DD-PBE0": -5.9, "r²SCAN": -6.16, "PBEsol": -5.55}, "principal_values_in_HSE06_MHz": [-41.4, -24.0, -23.8], "axis_of_b_in_HSE06": "-0.48 0.48 0.74", "quadrupole_coupling_eQVzz/h_MHz": {"HSE06": -0.96, "DD-PBE0": -0.97, "r²SCAN": -1.1, "PBEsol": -1.11}, "η_in_HSE06": 0.98}, {"nucleus": "⁸⁹Y", "count": 1, "place_Å": "4.02 -2.65 -0.90", "from_the_nearest_atom_with_the_most_spin_Å": 3.81, "neighbours": "6 O at 2.22 to 2.37 Å", "spin_on_each_atom": {"HSE06": 0.008, "DD-PBE0": 0.008, "r²SCAN": 0.009, "PBEsol": 0.01}, "spin_in_its_sphere_in_HSE06": {"s": 0.001, "p": 0.004, "d": 0.008, "f": 0.001}, "isotropic_a_MHz": {"HSE06": -7.38, "DD-PBE0": -7.32, "r²SCAN": -8.06, "PBEsol": -9.02}, "axial_b_MHz": {"HSE06": -0.64, "DD-PBE0": -0.65, "r²SCAN": -0.67, "PBEsol": -0.68}, "principal_values_in_HSE06_MHz": [-8.66, -6.76, -6.72], "axis_of_b_in_HSE06": "-0.61 0.70 0.37"}], "agreement_between_methods": {"about": "Each is against HSE06. The overlap is 1 − Σ|s − s′|/Σ(|s| + |s′|) over all atoms, and is 1 where their spins are the same. The counts and the mean are over the shells above that have a principal value of 5 MHz or more in HSE06, and the mean is of the changes' sizes, in the principal value whose axis lies nearest to that of HSE06's largest. DD-PBE0 has nearly HSE06's share of exact exchange in this host, so their agreement is little test.", "DD-PBE0": {"overlap_of_the_atoms'_spins": 1.0, "shells_with_the_same_sign_of_a": "7 of 7", "same_strongest_shell": true, "mean_change_in_the_largest_principal_value_percent": 1}, "r²SCAN": {"overlap_of_the_atoms'_spins": 0.99, "shells_with_the_same_sign_of_a": "7 of 7", "same_strongest_shell": true, "mean_change_in_the_largest_principal_value_percent": 5}, "PBEsol": {"overlap_of_the_atoms'_spins": 0.95, "shells_with_the_same_sign_of_a": "7 of 7", "same_strongest_shell": true, "mean_change_in_the_largest_principal_value_percent": 9}}, "host_crystal": {"space_group": "Ia-3", "primitive_cell_Å": ["5.3045 5.3045 5.3045", "5.3045 -5.3045 -5.3045", "-5.3045 5.3045 -5.3045"], "supercell_matrix": [[-1, 1, 0], [0, -1, 1], [1, 2, 1]], "nearest_image_Å": 15}, "run_times": ["a rough start in PBEsol or PBEsol+U, an HSE06 relaxation, and the couplings in HSE06 and then in the three other methods, in VASP (160 atoms): 7,129 s on 32 vCPUs (AMD EPYC)."]}